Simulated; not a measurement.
{"formula": "Sr4Ru2O9", "space_group": "P321", "property": "orbital make-up of the electronic states", "method": {"name": "r²SCAN, with Löwdin's projections of the states", "program": "our DFT code", "known_error": "In our tests on 61 crystals, our DFT code and VASP agreed within 0.05 eV on a centre and 1 point on a share nine times in ten, but another choice of orbitals often changes a share by 10 to 60% of itself, and typically moves a centre by 0.1 eV, or by 0.3 for an early metal's d and 0.7 for a metal's p."}, "notes": ["Our DFT code projects the states on free atoms' orbitals, made orthogonal by Löwdin's method, and our own script averages over energy, so counts and shares are approximate.", "A shell's centre is the mean energy of the middle 80% of its filled states, over all its element's atoms, and its marks are the means around their 10% and 90% points. Its count includes its share of the bonds, so a formally empty shell has one too.", "What a shell has below the lowest energy that is counted, as in the 2s bands of N, O and F, is left out, so its count can be short.", "Energies are from the valence-band top, and states are counted down to −12 eV. A shell may have gaps between its marks, so its centre is a mean and needn't be a level. Weight in a distant band can pull a mark far out, and the centre too.", "The shares of the highest filled and the lowest empty state are means over any states that are degenerate with them. Those within 0.3 eV can differ, since a flatter band nearby can outweigh that state.", "The rest of the states lies in shells that aren't named, such as most elements' outer s, or in no orbital, as between the atoms. Most metals' empty p shells aren't projected on, so their neighbours' counts and shares take in part of that weight.", "The empty d shell of Sr is projected on for the shares, and not for the counts.", "The d shell of Sr is wide enough to take in part of the neighbours' states, so its weight in the filled states can be too high.", "The remaining notes are on the crystal's structure and ground state.", "r²SCAN can choose the wrong magnetic order, or give one to a crystal that really has none."], "caution": "The crystal's structure or ground state is in some doubt; see the notes after the results.", "structure": {"cell": {"a": 9.653, "c": 8.107}, "sites": [["Sr", "3e", 0.3239, 0, 0], ["Sr", "3f", 0.3491, 0, 0.5], ["Sr", "6g", 0.018, 0.6819, 0.2466], ["Ru", "2c", 0, 0, 0.1717], ["Ru", "2d", "1/3", "2/3", 0.0728], ["Ru", "2d", "1/3", "2/3", 0.4146], ["O", "3e", 0.8456, 0, 0], ["O", "6g", 0.0096, 0.177, 0.7189], ["O", "6g", 0.1623, 0.5155, 0.2456], ["O", "6g", 0.1754, 0.684, 0.961], ["O", "6g", 0.1739, 0.6871, 0.5273]], "relaxed_in": "r²SCAN", "starting_structure": "a calculated one from the Materials Project"}, "values": {"filled_shells": {"Ru 4d": {"electrons_per_atom": 5.6, "centre_eV": -4.21, "lower_mark_eV": -5.9, "upper_mark_eV": -0.2}, "O 2p": {"electrons_per_atom": 5.0, "centre_eV": -2.8, "lower_mark_eV": -5.4, "upper_mark_eV": -0.9}}, "shares_within_0.3_eV_of_the_valence_band_top_percent": {"O 2p": 53, "Ru 4d": 40, "Sr 4d": 4, "the rest": 3}, "shares_within_0.3_eV_of_the_conduction_band_bottom_percent": {"Ru 4d": 60, "O 2p": 32, "Sr 4d": 5, "the rest": 3}, "shares_of_the_highest_filled_state_percent": {"O 2p": 54, "Ru 4d": 40, "Sr 4d": 3, "the rest": 3}, "shares_of_the_lowest_empty_state_percent": {"Ru 4d": 58, "O 2p": 31, "Sr 4d": 8, "the rest": 3}}, "ground_state": {"method": "r²SCAN", "program": "our DFT code", "energy_above_hull_meV_per_atom": 0, "magnetic_order": "antiferromagnetic"}, "notes_on_the_results": {"notes": ["The remaining notes are on the crystal's structure and ground state.", "Without a U, the gap in r²SCAN of a compound with moments on an open d shell can be several times too narrow.", "The ground state leaves out spin–orbit coupling, which is strong on Ru, and can change or remove the moments, and with them the order and any gap."]}, "run_times": {"this_property": ["Our DFT code, r²SCAN single point with density of states, 2 runs (45 atoms, 3×3×3 k-mesh, 7×7×7 k-mesh for the density of states, spin-polarised): 5.3 to 7.1 min each on 16 vCPUs (AMD EPYC).", "Of these, the runs added for the analysis of the shells (methods run: r²SCAN) used 85 vCPU-minutes.", "Of these, the runs added for the analysis of the band edges (methods run: r²SCAN) used 1.9 vCPU-hours.", "A calculation may also rest on runs that weren't added for it."]}}